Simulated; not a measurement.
{"formula": "InP", "space_group": "F-43m", "property": "point defect", "of": {"defect": "Sn on In's site"}, "method": {"name": "r²SCAN+rVV10 supercell at one k-point, searched from several starting structures in PBEsol, corrected for its size, and set against HSE06's band edges, with the energies of the states that are stable or nearly so from a larger supercell of 128 atoms", "program": "VASP 6.6.1, with our DFT code for the band edges and the permittivity, and pydefect 0.10.1 for the correction", "known_error": "Twenty donors' levels were 0.15 eV from measured ones on average, but the seven deeper than 0.1 eV were 0.4 off and the worst 1.4; formation energies were 0.5 eV off for Schottky and Frenkel pairs, nearly all in halides, and a like calculation of neutral oxygen vacancies was 0.8 eV off; those tests had no larger supercell."}, "notes": ["Charges from +1 to −1 were calculated, in a supercell of 54 atoms whose images lie 12.5 Å apart. There, at one mean-value k-point, away from Γ, VASP relaxed ten defect structures with PBEsol, and then, with r²SCAN+rVV10, the best at each charge that the defect held. A relaxation stops, often at its first step in the second functional, once it is predicted to gain under 4 meV more in the first or 8 meV in the second, and that gain is counted. One that runs out of steps may have up to 50 meV left. The size correction (after Kumagai and Oba) uses a static permittivity of 12.5.", "A DX centre isn't ruled out, since the search has missed that deep state of charge −1 in other such donors. Only the nearest neighbours are listed, so longer bonds may be left out."], "caution": "Some of these results are doubtful; see the notes after them.", "structure": {"cell": {"a": 5.886}, "sites": [["In", "4a", 0, 0, 0], ["P", "4c", 0.25, 0.25, 0.25]], "relaxed_in": "r²SCAN+rVV10", "starting_structure": "a measured one from the Crystallography Open Database"}, "values": {"host_band_gap_eV": 1.42, "stable_charges": [1, 0], "further_charges_may_be_stable": true, "transition_levels": [{"charges": "+1/0", "above_valence_band_eV": 1.41, "below_conduction_band_eV": 0.01, "kind": "shallow donor"}], "formation_energy_with_fermi_level_at_valence_band_top_eV": {"+1": -0.77, "0": 0.64}, "formation_energy_with_fermi_level_in_mid_gap_eV": -0.06, "growth_for_these_energies": {"favours_the_defect": "most", "chemical_potentials_from_elements_at_0_K_eV": {"Sn": -0.06, "In": -0.64}, "in_equilibrium_with": ["solid SnP from our own calculations"]}}, "ground_state": {"method": "r²SCAN+rVV10", "program": "our DFT code", "energy_above_hull_meV_per_atom": 0, "magnetic_order": "none"}, "notes_on_the_results": {"notes": ["Aligned by the mean electrostatic potential, HSE06's valence-band top lies 0.23 eV below r²SCAN+rVV10's, and its conduction-band bottom 0.12 eV above r²SCAN+rVV10's, whose gap is 1.06 eV with the supercell's settings. Unless it is said below, a deep level stays put while those edges move, so its depth changes by that edge's shift.", "With r²SCAN+rVV10, VASP also relaxed the states that are stable or nearly so in a larger supercell, of 128 atoms whose images lie 16.6 Å apart, and corrected them likewise. That changed their energies by −0.01 eV at +1. The results include those changes, while the structures and any other state's energy are the first cell's. Counting from the valence-band top, the first cell alone gave (+1/0) shallow, under 0.01 eV from the conduction-band bottom by a hydrogen-like model.", "The level (+1/0) is shallow: no deeper state of its electron was found by a search that began in PBEsol, and a hydrogen-like model with a calculated band mass of 0.097 free-electron masses binds it by under 0.01 eV.", "At a charge of +1, it has 4 P at 2.53 Å, where In had 4 P at 2.55 Å.", "With the Fermi level at the valence-band top, the formation energy is 2.98 eV at a charge of −1. By these runs that charge is never stable, and in a larger cell the defect may not keep it.", "With the Fermi level less than 0.77 eV above the valence-band top its energy is below zero, so it would form until it had pushed the Fermi level back.", "The remaining notes are on the crystal's structure and ground state.", "At its size, the gap in r²SCAN+rVV10 is typically 20 to 40% too narrow, by our tests, and can be under half the real one."]}, "run_times": {"this_property": ["Our DFT code, r²SCAN single point, 2 runs (2 atoms): 2 s (6×6×6 k-mesh) and 3 s (9×9×9 k-mesh) on 4 vCPUs (Intel Xeon).", "Our DFT code, r²SCAN single point with band energies, 3 runs (2 atoms): from 4 s (7×7×7 k-mesh, bands at 4 k-points) to 7 s (6×6×6 k-mesh, bands at 45 k-points) on 4 vCPUs, summing to 17 s.", "Our DFT code, HSE06 single point with band energies (2 atoms, 7×7×7 k-mesh, bands at 2 k-points): 11 s on 16 vCPUs (AMD EPYC).", "Our DFT code, r²SCAN DFPT Γ-point phonons, permittivity and Born charges with their ground state (2 atoms, 432 k-points, 2,000-point k-mesh for the density and further k-points of its own for the field's response): 14 s on 4 vCPUs (AMD EPYC).", "pydefect, finite-size charge corrections, 14 runs: 2 s each on 4 vCPUs (Intel Xeon), summing to 28 s.", "Its runs, timed or not, include those on the perfect crystal, and any on an element, but not those behind its hull of competing phases."]}}